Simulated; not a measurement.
{"formula": "C12H8CuN2O4", "space_group": "C2/c", "property": "band gap", "method": {"name": "HSE06, without phonons or spin–orbit coupling", "program": "dft", "known_error": "In our tests on nine magnetic oxides of copper, HSE06's gap was always wider than the measured one, by 1.4 eV on average."}, "notes": ["Excitations within a partly filled d shell can absorb light far below this gap.", "Coordinates of k are in the reciprocal axes of the conventional cell.", "The remaining notes are on the crystal's structure and ground state.", "r²SCAN binds monovalent Cu in oxides too weakly against divalent Cu and the metal, by about 0.1 eV for each Cu atom in our test against measurement. So it makes Cu₂O unstable against CuO and Cu, though the real one is stable.", "r²SCAN+rVV10 can choose the wrong magnetic order, or give one to a crystal that really has none."], "values": {"band_gap_eV": 4.03, "gap_type": "direct", "valence_top_at": "zone-boundary point k = (0.5, 0.5, −0.5)", "conduction_bottom_at": "zone-boundary point k = (0.5, 0.5, −0.5)", "least_direct_gap_eV": 4.03, "sizes_of_the_largest_moments_within_atomic_spheres_μB": {"Cu": 0.71}}, "structure": {"cell": {"a": 7.452, "b": 13.598, "c": 10.144, "beta": 91.86}, "sites": [["N", "4e", 0, 0.0745, 0.25], ["N", "4e", 0, 0.7943, 0.25], ["H", "4e", 0, 0.3529, 0.25], ["H", "4e", 0, 0.5113, 0.25], ["H", "8f", 0.1279, 0.211, 0.9323], ["H", "8f", 0.1318, 0.3956, 0.9419], ["H", "8f", 0.156, 0.2631, 0.4307], ["Cu", "4e", 0, 0.936, 0.25], ["C", "4e", 0, 0.2732, 0.25], ["C", "4e", 0, 0.5909, 0.25], ["C", "8f", 0.0712, 0.2557, 0.853], ["C", "8f", 0.0727, 0.3575, 0.8573], ["C", "8f", 0.0846, 0.1206, 0.3494], ["C", "8f", 0.087, 0.2225, 0.3527], ["C", "8f", 0.1701, 0.0495, 0.4474], ["O", "8f", 0.1586, 0.0413, 0.9114], ["O", "8f", 0.2412, 0.0793, 0.5513]], "relaxed_in": "r²SCAN+rVV10", "starting_structure": "a measured one from the Crystallography Open Database"}, "ground_state": {"method": "r²SCAN+rVV10", "program": "dft", "energy_above_hull_meV_per_atom": 231, "band_gap_eV": 1.79, "magnetic_order": "antiferromagnetic"}, "notes_on_the_results": {"notes": ["The conduction bands are as low at the zone-boundary point k = (0, 0, 0.5), to within 0.01 eV."]}, "run_times": {"this_property": ["HSE06 single point with band energies (54 atoms, 18 k-points, bands at 6 k-points, spin-polarised): 3.7 min on 16 vCPUs (Intel Xeon)."]}}